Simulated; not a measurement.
{"formula": "AgAu2Zn6", "space_group": "C2/m", "property": "Mössbauer parameters", "of": {"nucleus": "197Au"}, "method": {"name": "r²SCAN", "program": "dft", "known_error": "Those of linear gold(I) were 11 to 38% too small, and those of square-planar gold(III) up to 1.9 mm/s off, most of all where the measured one is near zero."}, "notes": ["Spin–orbit coupling is left out, which can move the gradients at and beside Au. In our tests it moved some heavy elements' by next to nothing, and Bi's in Bi₂Se₃ by over half.", "The line was fitted to shifts from −1.47 to +2.45 mm/s, so one outside that range may be further off.", "The remaining notes are on the crystal's structure and ground state.", "The crystal's structure is within 0.1 Å of space group Immm."], "values": {"sites": {"Au": {"isomer_shift_mm_per_s": null, "quadrupole_splitting_mm_per_s": 2.0, "Vzz_1e21_V_per_m2": 18.4, "asymmetry": 0.37, "Vzz_axis": "along c"}}}, "structure": {"cell": {"a": 13.532, "b": 7.281, "c": 3.092, "beta": 102.93}, "sites": [["Ag", "2a", 0, 0, 0], ["Au", "4i", 0.3316, 0, 0.3313], ["Zn", "4h", 0, 0.3062, 0.5], ["Zn", "8j", 0.1658, 0.198, 0.1666]], "relaxed_in": "r²SCAN", "starting_structure": "a calculated one from the Alexandria database"}, "ground_state": {"method": "r²SCAN", "program": "dft", "energy_above_hull_meV_per_atom": 63, "magnetic_order": "none"}, "notes_on_the_results": {"notes": ["The parameters are for atoms at rest. Velocities are for the γ ray of 77.3 keV. The splitting has the sign of eQVzz, for the ground level's tabulated quadrupole moment Q of +547 mb (Stone, IAEA, INDC(NDS)-0833, 2021).", "At Au the isomer shift comes out as +3.62 mm/s.", "By Löwdin's projections in the DFT code, Au's d orbitals hold 9.79 electrons, and dxy + dx²−y² − (dxz + dyz)/2 − dz² is −0.04, with z along the axis of Vzz. These counts move charge from anions to cations, so they compare only between sites with like neighbours, and to about 0.03 electron. A positive imbalance makes Vzz more positive, but uneven p orbitals, which aren't counted, often outweigh it.", "The isomer shift is against a source in Pt, from the density at the nucleus by a straight line that is fitted to the measured shifts of 12 sites. It misses those by nearly a fifth of their range, so the shift isn't given as a value."]}, "run_times": {"this_property": ["r²SCAN single point with electric field gradients (9 atoms, 2,808 k-points): 23 s on 16 vCPUs (Intel Xeon).", "r²SCAN single point with electric field gradients on a coarser k-mesh as a check (9 atoms, 1,360 k-points): 40 s on 4 vCPUs (Intel Xeon).", "r²SCAN single point (9 atoms, 640 k-points): 26 s on 16 vCPUs (Intel Xeon).", "Together these used 16 vCPU-minutes."]}}